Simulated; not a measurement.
{"formula": "Pd7Ge2Sb", "space_group": "I4/mmm", "property": "orbital make-up of the electronic states", "method": {"name": "r²SCAN, with Löwdin's projections of the states", "program": "our DFT code", "known_error": "In our tests on 61 crystals, our DFT code and VASP agreed within 0.05 eV on a centre and 1 point on a share nine times in ten, but another choice of orbitals often changes a share by 10 to 60% of itself, and typically moves a centre by 0.1 eV, or by 0.3 for an early metal's d and 0.7 for a metal's p."}, "notes": ["Our DFT code projects the states on free atoms' orbitals, made orthogonal by Löwdin's method, and our own script averages over energy, so counts and shares are approximate.", "A shell's centre is the mean energy of the middle 80% of its filled states, over all its element's atoms, and its marks are the means around their 10% and 90% points. Its count includes its share of the bonds, so a formally empty shell has one too.", "Energies are from the Fermi level, and states are counted down to −12 eV, or −17 for Ge 4s, Ge 4p, Sb 5s and Sb 5p. A shell may have gaps between its marks, so its centre is a mean and needn't be a level. Weight in a distant band can pull a mark far out, and the centre too.", "Densities of states are of both spins, and are converged to about 5%, except beside narrow peaks and in dips. Those at the Fermi level are averaged over about 0.1 eV, so beside a steep edge they take in its tail.", "The rest of the states lies in shells that aren't named, such as most elements' outer s, or in no orbital, as between the atoms. Most metals' empty p shells aren't projected on, so their neighbours' counts and shares take in part of that weight.", "These states are calculated without spin–orbit coupling, which would split Sb 5p."], "structure": {"cell": {"a": 4.028, "c": 20.092}, "sites": [["Pd", "2a", 0, 0, 0], ["Pd", "4d", 0, 0.5, 0.25], ["Pd", "8g", 0, 0.5, 0.1019], ["Ge", "4e", 0, 0, 0.1742], ["Sb", "2b", 0, 0, 0.5]], "relaxed_in": "r²SCAN", "starting_structure": "a calculated one from the Alexandria database"}, "values": {"filled_shells": {"Pd 4d": {"electrons_per_atom": 9.3, "centre_eV": -3.34, "lower_mark_eV": -5.4, "upper_mark_eV": -1.7}, "Ge 4s": {"electrons_per_atom": 1.4, "centre_eV": -9.64, "lower_mark_eV": -10.8, "upper_mark_eV": -2.7}, "Ge 4p": {"electrons_per_atom": 2.7, "centre_eV": -4.35, "lower_mark_eV": -6.1, "upper_mark_eV": -1.1}, "Sb 5s": {"electrons_per_atom": 1.6, "centre_eV": -10.05, "lower_mark_eV": -11.5, "upper_mark_eV": -2.3}, "Sb 5p": {"electrons_per_atom": 3.2, "centre_eV": -4.5, "lower_mark_eV": -6.4, "upper_mark_eV": -0.7}}, "states_at_the_fermi_level_per_eV_per_atom": 0.37, "mean_states_per_eV_per_atom_in_ranges_from_the_fermi_level": {"−1.5 to 0 eV": 0.46, "−0.3 to 0 eV": 0.35, "0 to 0.3 eV": 0.34, "0 to 1.5 eV": 0.4}, "shares_at_the_fermi_level_percent": {"Pd 4d": 45, "Ge 4p": 19, "Sb 5p": 18, "Ge 4s": 3, "Sb 5s": 2, "the rest": 13}, "states_at_the_fermi_level_per_eV_per_atom_of_its_element": {"Pd 4d": 0.23, "Ge 4s": 0.061, "Ge 4p": 0.35, "Sb 5s": 0.081, "Sb 5p": 0.65}}, "ground_state": {"method": "r²SCAN", "program": "our DFT code", "energy_above_hull_meV_per_atom": 35, "magnetic_order": "none"}, "notes_on_the_results": {"notes": ["Within 1.5 eV of the Fermi level the density of states, per eV and atom and averaged over about 0.1 eV, is highest (1.00) at −1.45 eV. Within 1.5 eV of the Fermi level it is lowest (0.27) at −0.70 eV."]}, "run_times": {"this_property": ["Our DFT code, r²SCAN single point with density of states (10 atoms, 9×9×9 k-mesh, 17×17×17 k-mesh for the density of states): 44 s on 16 vCPUs (Intel Xeon)."]}}